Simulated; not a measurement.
{"step": "Ru(acac)3* → Ru(CH3C(O)CC(CH3)O)(acac)2* + H*", "abbreviations": {"acac": "acetylacetonate, C5H7O2"}, "face": "RuAl(100)", "about": "Part of a network of reactions for the thermal atomic layer deposition of RuAl on itself. The slab was cut from the crystal at rev-vdW-DF2's lattice (a = 2.993 Å), and is 8.8 Å thick, with its lowest 57% of atoms held and Al outermost. In rev-vdW-DF2 it had the lowest surface energy of 8 endings of 5 low-index faces that aren't polar, each in its smallest cell, at chemical potentials midway between those of the film's equilibria with its two neighbouring solids. In rev-vdW-DF2's tests of this slab with Cl, CO and an adatom, a finer k-mesh than the energies' moved an energy of adsorption by up to 0.02 eV (0.9%), a wider cell (where the site was the same) by 0.02 eV (0.9%), and more held layers by 0.02 eV (1.2%), where the percentages are of those energies' mean size.", "method": "Plane-wave PAW DFT in our DFT code. rev-vdW-DF2 made the structures and vibrations, from starts that learned potentials proposed, and r²SCAN+rVV10, optB88-vdW and RPBE are single points on those structures. optB88-vdW is close kin to rev-vdW-DF2, so their agreement shows little, and RPBE has no dispersion, so it binds large fragments too weakly. A star marks what is adsorbed. Each fragment is alone in its cell on a clean face, where a film that grows is crowded and rough. Energies are electronic, with no zero-point energy unless they say so. The slab is Al72Ru54, with its lowest 72 atoms held, in a cell of 1.61 nm² by 30 Å, with a dipole correction. Its k-mesh is 2×2 shifted for structures and 3×3 for energies, which are extrapolated from a Gaussian smearing of 0.2 eV. Each energy had a search for lower electronic states. rev-vdW-DF2's also tested for a magnet, and the other methods have spin only where it found one. Wavenumbers are with the slab held still, so by the reduced mass the stretch of a bond to one of its atoms is too low, by up to about half where that atom is much the lighter. Reactants and products are each at their lowest found, and apart, from runs that aren't among those timed here. For a metal complex that any cycle doses, a whole silane, H2, O2, O3 and N2O, that is only among the forms in which it lands from the gas. Free molecules and solids were relaxed in rev-vdW-DF2 too, in cells and meshes of their own, and each method has one cutoff for them and the slab. Atoms count as bonded within 1.22 times the sum of their covalent radii plus 0.1 Å, and hollows of different stacking aren't told apart.", "search": "The learned potential PET-MAD began 18 scans and 40 guesses with the bonds half made, and refined the lowest, which it also tried at 24 other places. Another learned potential climbed from 32 copies of the lowest tops. DFT tried 3 of the lowest paths, and a lower one may exist. Moves between sites and conformers are taken to be faster than the step. One calculator jumped between all these structures, which is the likely cause of any warning on its trajectory's energy.", "known_errors": ["Against 15 barriers of small molecules on Ru, Rh, Ir and NiAl, derived from measurements (three are those of functionals that match molecular beams, one of them RPBE), the mean absolute error was 0.41 eV (46% of the mean size) in rev-vdW-DF2, 0.50 (55%) in r²SCAN+rVV10, 0.35 (39%) in optB88-vdW and 0.16 (18%) in RPBE. On average rev-vdW-DF2 put the 7 from the gas 0.56 eV (77%) too low, the 5 splittings on the surface 0.29 eV (31%) too low and the 3 recombinations 0.28 eV (22%) too high. In rev-vdW-DF2, 29 differences between them of over 0.2 eV (0.87 on average) were 58% off, and 86% had the right sign. So rev-vdW-DF2 missed our pass mark (0.2 eV and 25%, with differences under 50% off and 85% right in sign). RPBE met it. Trends between faces are barely tested. No measured case had a halogen, a precursor or a large ligand, or was on Mo or a silicide.", "In all 26 whole reactions that were checked against tabulated enthalpies (of metal halides, carbonyls and RuO₄), all four methods put the way from the gaseous precursor to the film too far uphill, by a mean 1.6 to 1.9 eV a molecule (47% to 57% of the mean size). Their spread doesn't show this error, and how it's shared among the steps is unknown.", "A random 162 steps were searched again on PET-MAD alone, about three times as hard and from another seed. In rev-vdW-DF2 its top was over 0.1 eV lower (about 14% of a typical barrier) in 24, and that much higher in 11. Only 10 of the lower ones were converged saddles that lead to the products, and those were at most 0.5 eV lower.", "As a test of the program alone, VASP made r²SCAN+rVV10 single points on the same structures for 1099 steps of smaller fragments without spin. Its barriers differed from our DFT code's by a mean 0.004 eV (0.6% of their mean size), and by at most 0.03."], "outcome": "The top is a saddle that was converged on DFT's forces, with a negative curvature along its mode. DFT relaxations from its two sides gave the structures before and after it. Those could stop at 0.05 eV/Å, so either may be a shelf and no true minimum.", "top_above_the_reactants_eV": {"r²SCAN+rVV10": 2.32, "optB88-vdW": 2.04, "RPBE": 3.02}, "top_above_the_free_molecule_eV": {"rev-vdW-DF2": -1.51, "r²SCAN+rVV10": -1.1, "optB88-vdW": -1.81, "RPBE": 2.16, "range": "3.97 eV, 241% of their mean size (0.71 eV without RPBE)", "signs": "differ, but only by RPBE's"}, "reaction_energy_eV": {"r²SCAN+rVV10": -2.31, "optB88-vdW": -2.63, "RPBE": -1.74, "signs": "agree"}, "rates": {"about": "By transition-state theory, at kT/h over the highest in free energy of the top and the two sides, with no tunnelling, diffusion or count of equivalent paths. Where two fragments meet, a constant is per site, and is to be multiplied by both coverages. The adsorbate's atoms vibrate harmonically on a rigid slab, with imaginary modes and those under 50 cm⁻¹ raised to that, which understates the entropy of what is loosely bound.", "°C": [200, 300, 400], "forward": {"rev-vdW-DF2_zero_point_change_to_the_top_eV": -0.24, "rev-vdW-DF2_prefactor_over_the_top_at_300_°C_per_s": "8.8e+10", "log10_rate_constant_per_s": {"rev-vdW-DF2": [-7.6, -4.4, -2.1], "r²SCAN+rVV10": [-11.2, -7.4, -4.6], "optB88-vdW": [-8.3, -4.9, -2.5], "RPBE": [-18.7, -13.5, -9.9], "range": [11.1, 9.1, 7.8], "range_without_RPBE": [3.6, 3.0, 2.5]}}, "backward": {"rev-vdW-DF2_zero_point_change_to_the_top_eV": -0.07, "rev-vdW-DF2_prefactor_over_the_top_at_300_°C_per_s": "2.7e+12", "log10_rate_constant_per_s": {"rev-vdW-DF2": [-34.7, -26.5, -20.7], "r²SCAN+rVV10": [-36.2, -27.7, -21.7], "optB88-vdW": [-36.6, -28.0, -22.0], "RPBE": [-37.6, -28.9, -22.7], "range": [2.9, 2.4, 2.0], "range_without_RPBE": [1.9, 1.5, 1.3]}}, "from_the_gas": {"about": "Of an ideal gas that is trapped at every collision, and then either leaves or takes this step, on 15 sites a nm².", "collisions_per_site_and_s_at_10_Pa": [4000.0, 3700.0, 3400.0], "log10_chance_per_collision": {"rev-vdW-DF2": [0.0, 0.0, 0.0], "r²SCAN+rVV10": [0.0, -0.1, -0.9], "optB88-vdW": [0.0, 0.0, 0.0], "RPBE": [-31.5, -27.9, -25.3], "range": [31.5, 27.9, 25.3], "range_without_RPBE": [0.0, 0.1, 0.9]}}}, "in_rev-vdW-DF2": {"apart": {"Ru(acac)3*": "C to 1 Al; O to 1 Al (×3)", "Ru(CH3C(O)CC(CH3)O)(acac)2*": "Ru to 4 Al; O to 1 Al (×6); C to 1 Al (×2)", "H*": "H to 1 Al"}, "along_the_path": {"before": {"eV_against_the_top_on_the_structures_mesh": -0.44, "parting_C22–H23_Å": 1.1, "bonded": "Ru to 1 Al; O to 1 Al (×3); C to 1 Al (×4)"}, "top": {"eV_against_the_top_on_the_structures_mesh": 0.0, "parting_C22–H23_Å": 1.47, "bonded": "Ru to 1 Al; O to 1 Al (×3); C to 1 Al (×4); H to 2 Al and 1 Ru"}, "after": {"eV_against_the_top_on_the_structures_mesh": -0.32, "parting_C22–H23_Å": 2.1, "bonded": "Ru to 1 Al; O to 1 Al (×3); C to 1 Al (×4); H to 1 Al and 1 Ru"}}, "at_the_top": {"bonds_to_the_slab_Å": {"Ru1–Al(s)": [2.94], "O7–Al(s)": [1.94], "C22–Al(s)": [2.08], "H23–Al(s)": [1.93, 2.0], "C24–Al(s)": [2.02], "O29–Al(s)": [1.83], "C36–Al(s)": [2.2], "C38–Al(s)": [2.11], "O43–Al(s)": [1.83]}, "own_bonds_Å": {"C2–C6": 1.5, "Ru1–O7": 2.17, "C6–O7": 1.33, "C6–C8": 1.41, "C8–C10": 1.44, "C10–C11": 1.5, "Ru1–O15": 2.02, "C10–O15": 1.27, "C16–C20": 1.51, "Ru1–O21": 2.05, "C20–O21": 1.3, "C20–C22": 1.43, "C22–C24": 1.53, "C24–C25": 1.52, "Ru1–O29": 2.04, "C24–O29": 1.5, "C30–C34": 1.51, "Ru1–O35": 2.02, "C34–O35": 1.27, "C34–C36": 1.44, "C36–C38": 1.53, "C38–C39": 1.52, "Ru1–O43": 2.19, "C38–O43": 1.49}, "bader_charge_e": -4.5, "bader_charges_e": {"Ru1": 1.32, "C2": 0.02, "C6": 0.55, "O7": -1.28, "C8": -0.23, "C10": 0.79, "C11": 0.01, "O15": -1.07, "C16": 0.01, "C20": 0.68, "O21": -1.05, "C22": -0.67, "C24": -0.16, "C25": 0.03, "O29": -1.21, "C30": 0.01, "C34": 0.77, "O35": -1.07, "C36": -0.47, "C38": -0.14, "C39": 0.02, "O43": -1.25}, "work_function_eV": {"clean": 3.39, "with_it": 3.81}, "d_band_centre_of_the_bonded_atoms_when_clean_eV": -1.23, "largest_move_of_a_slab_atom_Å": 0.35, "wavenumbers_cm-1": "1140i 55 61 75 83 92 97 105 107 113 124 132 138 154 158 168 172 178 185 203 209 227 237 248 258 264 266 278 284 292 295 309 318 335 366 382 392 411 417 437 454 474 476 499 532 550 566 571 605 617 626 632 649 704 704 719 740 782 788 842 869 884 893 922 937 952 960 978 978 984 992 993 994 1003 1009 1067 1077 1084 1098 1135 1158 1168 1179 1226 1258 1297 1322 1325 1328 1334 1337 1338 1339 1342 1385 1393 1402 1404 1409 1414 1416 1419 1427 1428 1437 1444 1448 1481 1485 2890 2893 2896 2903 2912 2913 2934 2938 2953 2954 2968 2972 2977 2984 2992 2995 3022 3027 3039 3042", "structure_Å": "Ru1 0.00 0.00 2.83; C2 2.60 3.28 2.83; H3 2.56 4.38 2.75; H4 3.47 2.90 2.27; H5 2.76 3.03 3.89; C6 1.31 2.64 2.40; O7 1.37 1.40 1.90; C8 0.09 3.26 2.72; H9 0.16 4.34 2.88; C10 -1.00 2.64 3.43; C11 -2.22 3.45 3.76; H12 -2.99 3.27 3.00; H13 -2.63 3.13 4.73; H14 -2.01 4.53 3.77; O15 -0.94 1.45 3.88; C16 4.14 0.22 3.74; H17 4.82 -0.57 4.07; H18 4.69 0.80 2.96; H19 3.91 0.88 4.59; C20 2.88 -0.36 3.14; O21 1.79 -0.16 3.82; C22 2.97 -1.16 1.95; H23 2.41 -0.66 0.68; C24 1.89 -2.25 1.90; C25 1.85 -3.16 3.11; H26 2.84 -3.64 3.24; H27 1.11 -3.97 2.96; H28 1.59 -2.63 4.04; O29 0.55 -1.62 1.72; C30 -1.72 -3.67 4.14; H31 -0.78 -3.87 4.66; H32 -1.97 -4.50 3.46; H33 -2.53 -3.60 4.89; C34 -1.64 -2.37 3.38; O35 -0.85 -1.50 3.87; C36 -2.50 -2.18 2.24; H37 -3.36 -2.87 2.34; C38 -3.03 -0.75 2.00; C39 -3.80 -0.20 3.19; H40 -3.17 -0.10 4.09; H41 -4.21 0.80 2.95; H42 -4.66 -0.85 3.43; O43 -1.89 0.17 1.73; Al(s) 0.07 -1.00 0.06; Al(s) 2.07 1.22 0.10; Al(s) 4.27 -1.03 0.33; Ru(s) 2.19 -0.90 -1.26; Al(s) 2.13 -3.08 0.07; Al(s) -2.04 -2.96 0.23; Al(s) -4.10 -0.91 0.19; Al(s) -2.02 1.05 0.13"}}, "notes": ["Ru(acac)3* is taken as it lands from the gas, with no full bond from its Ru to the slab. A form with one may be much lower, and may be the one in which it lands on another face.", "Whatever has over nine atoms other than H is in a wider cell than the rest. Each energy is taken against its own cell's clean slab."], "run_times": ["a search for a fragment's poses with the learned potential PET-MAD (169 atoms): 2,971 s on 16 vCPUs (AMD EPYC).", "a search for a step's saddles with the learned potential PET-MAD (169 atoms): 2,125 s on 16 vCPUs (AMD EPYC).", "rev-vdW-DF2 search for a saddle and its ends in our DFT code, with the learned potential PET-MAD choosing the steps, 2 runs (169 atoms): 1,266 to 1,792 s each on 16 vCPUs (AMD EPYC).", "rev-vdW-DF2 relaxation of a slab in our DFT code (126 atoms): 84 s on 16 vCPUs (AMD EPYC).", "rev-vdW-DF2 single point on a slab in our DFT code, with a search for lower electronic states, 3 runs (126 to 169 atoms): 59 to 556 s each on 16 vCPUs (AMD EPYC).", "r²SCAN+rVV10 single point on a slab in our DFT code, with a search for lower electronic states, 2 runs (126 to 169 atoms): 273 to 402 s each on 16 vCPUs (AMD EPYC).", "optB88-vdW single point on a slab in our DFT code, with a search for lower electronic states, 2 runs (126 to 169 atoms): 100 to 119 s each on 16 vCPUs (AMD EPYC).", "RPBE single point on a slab in our DFT code, with a search for lower electronic states, 2 runs (126 to 169 atoms): 68 to 94 s each on 16 vCPUs (AMD EPYC).", "searches for saddles and their ends with a learned potential, and not DFT (169 atoms): 32 s on one shared H100.", "rev-vdW-DF2 force constants of an adsorbate by finite differences in our DFT code, 8 runs (169 atoms): 816 to 1,391 s each on 16 vCPUs (AMD EPYC)."]}